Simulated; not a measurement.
{"film": "amorphous InGaZnO₄ of low density (5.24 g/cm³)", "defect": "one added H", "method": "Plane-wave PAW DFT in VASP 6.6.1, with the potentials In_d, Ga_d_GW, Zn, O and H, at 450 eV, in a periodic amorphous cell of about 72 metal atoms, made self-consistent at the one k-point (¼, ¼, ¼). Each run begins with a rough one in PBEsol, which in a charged cell gives a BRMIX warning, as it starts from neutral atoms. Every run is a single point at a structure that r²SCAN relaxed in our DFT code, in a cell that a learned potential had quenched. A defect's structure is a minimum from a search about one site. It needn't be the lowest there, nor its charge the stable one. The cell has one defect for about 100 O, and a uniform background cancels any charge. Its O are matched to the perfect film's by the least movement, which also names any vacant site, and a distance from the defect is from the nearest of that site and its H. r²SCAN and LAK are meta-GGAs, and HSE06 is a screened hybrid. A shift is a core electron's binding energy, as XPS sees it, less its element's mean in the perfect cell. An initial-state shift has no hole, and is that of the depth of r²SCAN's 1s level, for the metals too. A shift with the hole comes from the cost in total energy of taking an electron from one atom's O 1s, In 3d, Ga 2p or Zn 2p shell and out of the cell, while the valence electrons relax, without spin, and the atoms and the other core electrons are held. That cost less the 1s level's depth is set against its mean over eight O, or two atoms of that metal, drawn at random from the perfect cell, and the difference is added to the initial-state shift. A defect's cell is aligned with the perfect one on the levels of the half of the atoms that lie furthest from the defect. The atoms described are any hydroxyl's O, the nearest metal to any H on metal and, where electrons are trapped, the nearby metal or pair of metals whose spheres gain most s electrons in r²SCAN. Beside an H, those must also match the metals that hold the electrons in our DFT code. If that leaves no O or no metal, the most changed one is added, which is that within 4 Å whose 1s level the defect moves most, up or down. In, Ga and Zn count as bonded to O within 2.65, 2.35 and 2.5 Å, and to H within 2.45, 2.2 and 2.25, and H to O within 1.3.", "film's_making": "The film is modelled by 8 cubic, periodic and stoichiometric cells of 168 atoms, with no surface and no hydrogen of their own. A learned potential cooled each from a melt, at 10 K/ps from 1,900 to 700 K, in a swollen box that it then released, which left it less dense, with wider voids. r²SCAN relaxed the cells to zero pressure, though a cube keeps a shear stress of about 1 GPa, and aged them: it put a vacancy (neutral, and +2) or a proton at each O, or a hydride beside each metal atom, relaxed, undid that and relaxed again, and kept any form that was over 0.04 eV lower with no O–O or metal–metal bond. A wider search can still find lower ones. A sputtered or ALD film isn't made so, and its structure may differ.", "known_errors": "An initial-state shift can have the wrong sign beside a defect: in our first 450 or so defects, r²SCAN's hole added 0.4 to 1.0 eV at a hydroxyl, and took 0.3 to 1.0 eV from a metal with trapped electrons, 0.2 ± 0.1 from a hydride's metal and 0.1 ± 0.2 from an O beside a vacancy. Beside a charged defect that was alone, with no free carriers, the shifts would be roughly 0.2 eV higher for each positive charge and lower for each negative one, which can be 100% of them, and that isn't added. The few drawn atoms leave the zero of the shifts with a hole unsure by about 0.04 eV, or 8% of a shift of 0.5 eV. In five defects' cells, a cutoff of 600 eV or four k-points moved r²SCAN's shifts by at most 0.01 eV, or 2% of their mean size. Between gases, such shifts were within about 5% of those of PySCF with all electrons, though each metal had only two or three gases. No larger cell was tried, and no second code has repeated a film.", "lab_check": "Against hydroxyls' measured O 1s shifts in eight crystalline hydroxides and oxyhydroxides, r²SCAN's were 14% (0.16 eV) off on average, mostly too small, which passes our bar of 25%. LAK's and HSE06's were 12% off. In amorphous InGaZnO₄, ZnGa₂O₄ and ZnAl₂O₄, seven separations of O 1s from a metal's line, less the same in that metal's own oxide, were 92% (0.23 eV) off in r²SCAN, which misses that bar, though the sources themselves scatter by 0.1 to 0.3 eV. The shifts of metal–metal bonds in GaSe and InSe had the right sign and were 33% too small, but are too few for a test. No shift at a vacancy or a hydride was checked.", "series": "XPS shifts: added H atoms in amorphous InGaZnO₄ of low density (5.24 g/cm³)", "cell": {"name": "cell 8, site 78", "atoms_with_no_defect": "In24 Ga24 Zn24 O96", "side_Å": 13.34, "film's_density_g/cm³": 5.24}, "charge": "−1", "hydrogen_is": "a hydroxyl", "atoms_within_4_Å_of_the_defect_or_described_below,_by_their_numbers_in_this_cell,_xyz_in_Å": "H 168: 0.00 0.00 0.00; O 77: -0.06 0.90 0.42; O 113: -0.05 -1.29 -1.06; Ga 36: -1.31 2.06 -0.30; Zn 70: -0.78 -0.22 -2.38; In 19: 1.27 1.26 2.07; O 156: -2.17 1.11 -1.65; Zn 60: -1.12 -2.73 -0.47; O 96: 0.65 -0.66 2.90; In 11: 1.87 -2.02 -1.48; O 99: 2.46 -1.93 0.49; O 89: 2.91 1.19 0.74; O 78: -2.49 -0.43 2.32; O 119: 0.41 0.85 -3.42; O 102: -0.40 3.37 -1.28; O 154: -2.18 2.70 1.18; O 126: -0.53 -3.45 1.26; Ga 43: -1.12 -0.58 3.51; O 118: -3.07 -2.50 -0.13", "about_this_form": ["In r²SCAN this form's highest filled level lies over the conduction edge or within 0.3 eV of it, so in a larger cell the band may take its electrons.", "Its H is bonded as at charge +1, and metals nearby trap the two further electrons. Except in Ga-rich films with no In, such forms nearly always lie over their site's form at +1 in HSE06, even with the Fermi level at the conduction edge.", "The film doesn't go back once this defect is undone, so its changes include a lasting rearrangement."], "atoms": [{"line": "O 1s of atom 77", "is": "a hydroxyl's O", "neighbours_(and_how_many_O_each_metal_has)": "Ga at 1.85 Å (4 O), In at 2.15 Å (3 O); H at 0.998 Å", "from_the_defect_Å": 1.0, "in_the_perfect_film": "Ga at 1.84 Å (4 O), Zn at 1.97 Å (3 O), In at 2.02 Å (5 O)", "moved_from_there_Å": 0.84, "initial-state_shift_in_r²SCAN_eV": 0.05, "of_which_the_change_from_the_perfect_film_eV": 0.29, "shift_with_the_hole_eV": {"r²SCAN": 0.76, "LAK": 0.87, "HSE06": 0.72}}, {"line": "In 3d of atom 19", "is": "a metal with a share of the trapped electrons", "neighbours": "O at 2.11, 2.15 and 2.18 Å; nearest metal Zn at 2.60 Å", "from_the_defect_Å": 2.73, "in_the_perfect_film": "O at 2.02, 2.12, 2.13, 2.16 and 2.19 Å; nearest metal In at 3.11 Å", "moved_from_there_Å": 1.86, "s_electrons_gained_in_r²SCAN": 0.21, "initial-state_shift_in_r²SCAN_eV": -0.07, "of_which_the_change_from_the_perfect_film_eV": 0.04, "shift_with_the_hole_eV": {"r²SCAN": -0.69, "LAK": -0.68, "HSE06": -0.77}}], "other_atoms_within_4_Å": {"columns": "the atom (and its neighbours), its distance from the defect in Å, its initial-state shift in r²SCAN, and the change in that from the perfect film, in eV", "rows": ["O 113 (InZn2, was In2Zn2) 1.67 -0.40 -0.94", "Ga 36 (4 O) 2.46 -0.05 0.16", "Zn 70 (4 O) 2.52 -0.19 -0.24", "O 156 (Ga2Zn) 2.94 0.17 -0.02", "Zn 60 (4 O) 2.98 -0.54 -0.40", "O 96 (InGa2) 3.04 0.04 -0.30", "In 11 (6 O) 3.13 -0.70 -0.40", "O 99 (In3, was In4) 3.17 -0.91 -0.93", "O 89 (In3) 3.24 -0.44 -0.05", "O 78 (GaZn2) 3.43 -0.24 -0.09", "O 119 (In2Zn) 3.55 0.08 -0.12", "O 102 (InGaZn) 3.63 -0.13 0.04", "O 154 (Ga2Zn2) 3.66 -0.13 0.24", "O 126 (In2Zn2) 3.72 -0.68 -0.23", "Ga 43 (4 O) 3.73 -0.14 -0.05", "O 118 (InZn3) 3.96 -0.14 -0.06"]}, "initial-state_shifts_in_r²SCAN_of_the_cell's_95_O_other_than_a_hydroxyl's": {"mean_change_from_the_perfect_film_of_the_11_within_4_Å_eV": -0.22, "greatest_eV": {"here": 0.77, "at_the_same_sites_in_the_perfect_film": 0.76}, "number_over_+0.8_eV": {"here": 0, "at_the_same_sites_in_the_perfect_film": 0}}, "rough_addition_to_the_shifts_beside_the_defect_if_it_were_alone,_with_no_background_or_free_carriers,_as_a_point_charge_in_the_film's_calculated_static_permittivity_eV": -0.25, "mean_seconds_for_one_hole_on_16_vCPUs,_with_the_last_two_starting_from_r²SCAN's_orbitals": {"the start in PBEsol": 204, "r²SCAN": 354, "LAK": 529, "HSE06": 2133}, "run_times": ["r²SCAN ground state, with core levels and field gradients, in VASP, 2 runs (168 to 169 atoms): 573 to 706 s each on 16 vCPUs (AMD EPYC).", "single points with a core hole in r²SCAN, then LAK, then HSE06, in VASP, 2 runs (169 atoms): 2,837 to 3,606 s each on 16 vCPUs (AMD EPYC, Intel Xeon).", "LAK ground state, with core levels and field gradients, in VASP (169 atoms): 890 s on 16 vCPUs (AMD EPYC).", "HSE06 ground state, with core levels and field gradients, in VASP (169 atoms): 4,326 s on 16 vCPUs (AMD EPYC)."]}